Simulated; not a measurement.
{"formula": "Mn3Ga2Br8", "space_group": "C2/m", "property": "magnetic ground state among collinear orders", "method": {"name": "r²SCAN+U+rVV10 (U = 1.7 eV on Mn)", "program": "dft", "known_error": "On oxides and halides with a U in our tests, it told rightly whether a magnet has a net moment or is an antiferromagnet in 158 of 184, missed measured ordered moments by 0.3 μB on average, and gave an order to 10 of 11 that really have none. Its competing phases and elements may have used any of our builds. Put on one zero, their energies agreed within 0.13 meV per atom in nine of ten, but about one magnetic run in fifty ended in another state."}, "notes": ["The moments are spins alone, and a site's is that within a sphere whose radius is about 0.4 of its atom's shortest bond.", "A label such as Mn1 counts that element's sites, in the structure's order.", "In our tests on five chlorides and bromides, the gap in r²SCAN with a U was up to 1.5 eV too narrow."], "caution": "Some of these results are doubtful; see the notes after them.", "structure": {"cell": {"a": 15.141, "b": 7.805, "c": 6.82, "beta": 107.8}, "sites": [["Mn", "2a", 0, 0, 0], ["Mn", "4h", 0, 0.2587, 0.5], ["Ga", "4i", 0.2709, 0, 0.8415], ["Br", "4i", 0.1038, 0, 0.4017], ["Br", "4i", 0.3876, 0, 0.5593], ["Br", "8j", 0.1036, 0.2404, 0.8983]], "relaxed_in": "r²SCAN+U+rVV10 (U = 1.7 eV on Mn)", "starting_structure": "a guess, made by putting other elements into a known structure and scaling its cell"}, "values": {"magnetic_order": "antiferromagnetic", "kind_of_order_is_decided_in_this_method": true, "net_moment_μB_per_formula_unit": 0.0, "site_moments_μB": {"Mn1": [4.54, -4.54], "Mn2": [4.54, -4.54], "Br1": [0.05, -0.05], "Br3": [0.04, -0.04]}, "list_of_orders": [{"order": "spins opposed in none of the Mn2–Mn2 pairs at 3.79 Å, none of the Mn1–Mn2 pairs at 3.96 Å and all at 7.53 Å", "energy_meV_per_magnetic_atom": -1.1}, {"order": "the ground state's order (spins opposed in all of the Mn2–Mn2 pairs at 3.79 Å, none of the Mn1–Mn2 pairs at 3.96 Å and half at 7.53 Å)", "energy_meV_per_magnetic_atom": -1.1}, {"order": "parallel spins", "energy_meV_per_magnetic_atom": 0}]}, "ground_state": {"method": "r²SCAN+U+rVV10", "program": "dft", "energy_above_hull_meV_per_atom": 79}, "notes_on_the_results": {"notes": ["By their coarse meshes of k-points, the list's energies can be several meV off.", "Spins are opposed in all of the Mn2–Mn2 pairs at 3.77 Å and in none of the Mn1–Mn2 pairs at 3.96 Å. The spins form (110) layers 1.8 to 3.3 Å apart, three up and three down.", "This is the lowest state found from 11 collinear starts. The list's distances and energies, per Mn, are from rougher runs with fewer k-points, on the structure relaxed from parallel spins. With the two compared states relaxed and with the full k-points, this state lies 1.2 meV per Mn below parallel spins. The list leaves out further states, from +0.2 up."]}}